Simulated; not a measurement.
{"formula": "K2ZnSn2Se6", "space_group": "P4/ncc", "property": "orbital make-up of the electronic states", "method": {"name": "r²SCAN+rVV10, with Löwdin's projections of the states", "program": "our DFT code", "known_error": "In our tests on 61 crystals, our DFT code and VASP agreed within 0.05 eV on a centre and 1 point on a share nine times in ten, but another choice of orbitals often changes a share by 10 to 60% of itself, and typically moves a centre by 0.1 eV, or by 0.3 for an early metal's d and 0.7 for a metal's p."}, "notes": ["Our DFT code projects the states on free atoms' orbitals, made orthogonal by Löwdin's method, and our own script averages over energy, so counts and shares are approximate.", "A shell's centre is the mean energy of the middle 80% of its filled states, over all its element's atoms, and its marks are the means around their 10% and 90% points. Its count includes its share of the bonds, so a formally empty shell has one too.", "In our tests against measurement (in arXiv:1505.05245 and arXiv:2007.11150), r²SCAN put the d states of Zn and Cd 1.6 to 3.2 eV too high.", "Energies are from the valence-band top, and states are counted down to −17 eV. A shell may have gaps between its marks, so its centre is a mean and needn't be a level. Weight in a distant band can pull a mark far out, and the centre too.", "The shares of the highest filled and the lowest empty state are means over any states that are degenerate with them. Those within 0.3 eV can differ, since a flatter band nearby can outweigh that state.", "The rest of the states lies in shells that aren't named, such as most elements' outer s, or in no orbital, as between the atoms. Most metals' empty p shells aren't projected on, so their neighbours' counts and shares take in part of that weight.", "These states are calculated without spin–orbit coupling, which would split Se 4p and Sn 5p.", "The remaining notes are on the crystal's structure and ground state.", "The gap in r²SCAN+rVV10 is typically 20 to 30% too narrow, by our tests."], "structure": {"origin_choice": 2, "cell": {"a": 8.144, "c": 19.582}, "sites": [["K", "4c", 0.25, 0.25, 0.0242], ["K", "4c", 0.25, 0.25, 0.324], ["Zn", "4b", 0.75, 0.25, 0], ["Sn", "8e", 0.75, 0.25, 0.1613], ["Se", "8f", 0.0838, 0.9162, 0.25], ["Se", "16g", 0.0701, 0.5924, 0.0806]], "relaxed_in": "r²SCAN+rVV10", "starting_structure": "a measured one from the Crystallography Open Database"}, "values": {"filled_shells": {"K 3p": {"electrons_per_atom": 6.0, "centre_eV": -12.94, "lower_mark_eV": -13.1, "upper_mark_eV": -12.6}, "Zn 3d": {"electrons_per_atom": 10.0, "centre_eV": -5.89, "lower_mark_eV": -6.2, "upper_mark_eV": -5.7}, "Sn 5s": {"electrons_per_atom": 1.3, "centre_eV": -7.62, "lower_mark_eV": -13.2, "upper_mark_eV": -5.4}, "Sn 5p": {"electrons_per_atom": 2.1, "centre_eV": null, "lower_mark_eV": null, "upper_mark_eV": -1.8}, "Se 4p": {"electrons_per_atom": 4.7, "centre_eV": -1.69, "lower_mark_eV": -4.5, "upper_mark_eV": -0.4}}, "shares_within_0.3_eV_of_the_valence_band_top_percent": {"Se 4p": 96, "Zn 3d": 2, "Sn 5p": 1, "the rest": 2}, "shares_within_0.3_eV_of_the_conduction_band_bottom_percent": {"Se 4p": 55, "Sn 5s": 33, "Sn 5p": 2, "the rest": 10}, "shares_of_the_highest_filled_state_percent": {"Se 4p": 96, "Zn 3d": 2, "the rest": 2}, "shares_of_the_lowest_empty_state_percent": {"Se 4p": 55, "Sn 5s": 34, "Sn 5p": 1, "the rest": 10}}, "ground_state": {"method": "r²SCAN+rVV10", "program": "our DFT code", "energy_above_hull_meV_per_atom": 0, "magnetic_order": "none"}, "notes_on_the_results": {"notes": ["Part of Sn 5p lies far down, among the s bands, which pull its lower mark down to −12.4 eV, and can pull its centre too, which comes out at −4.89 eV, so neither is given as a value.", "The highest energy at which K 3p holds most of the states is −12.79 eV, and the next band begins 0.05 eV above that."]}, "run_times": {"this_property": ["Our DFT code, r²SCAN+rVV10 single point with density of states (44 atoms, 3×3×3 k-mesh, 147-point k-mesh for the density of states): 4.5 min on 16 vCPUs (Intel Xeon)."]}}